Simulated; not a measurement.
{"formula": "In3CrF6", "space_group": "Fm-3m", "property": "effective masses", "method": {"name": "r²SCAN+U without spin–orbit coupling or phonons, as the bare bands' conductivity masses, averaged over each edge's carriers at 300 K", "program": "The DFT code and BoltzTraP2 26.3.1", "known_error": "We have no test on magnets, whose masses depend strongly on the functional and the U."}, "notes": ["The distance to the next band is the least at one k-point, among the states within 0.1 eV of the edge.", "Spin–orbit coupling on its heavy atoms can change the masses markedly.", "The moments are held in their order, which a real crystal may have lost at 300 K. Another order, even of nearly the same energy, can halve or double a heavy mass.", "These masses can depend strongly on the U, and with the same U two codes differed by a quarter in one of our tests. Real carriers in such a crystal may hop as small polarons, which are left out.", "The remaining notes are on the crystal's structure and ground state.", "In our tests on five chlorides and bromides, the gap in r²SCAN with a U was up to 1.5 eV too narrow. We have tested no fluoride, whose gap may be several eV too narrow.", "r²SCAN+U can choose the wrong magnetic order, or give one to a crystal that really has none."], "caution": "The crystal's structure or ground state is in some doubt; see the notes after the results.", "values": {"electron_mass_mₑ": 0.51, "electron_density_of_states_mass_mₑ": 1.7, "effective_density_of_conduction_states_at_300_K_per_cm3": 5.3e+19, "distance_to_the_next_conduction_band_of_its_spin_eV": 0.28, "hole_mass_mₑ": 2.7, "hole_density_of_states_mass_mₑ": 5.5, "effective_density_of_valence_states_at_300_K_per_cm3": 3.3e+20, "distance_to_the_next_valence_band_of_its_spin_eV": 0.0}, "structure": {"cell": {"a": 8.894}, "sites": [["In", "4a", 0, 0, 0], ["In", "8c", 0.25, 0.25, 0.25], ["Cr", "4b", 0.5, 0.5, 0.5], ["F", "24e", 0.2846, 0, 0]], "relaxed_in": "r²SCAN+U (U = 1 eV on Cr)", "starting_structure": "a calculated one from the Alexandria database"}, "ground_state": {"method": "r²SCAN+U", "program": "dft", "energy_above_hull_meV_per_atom": 94, "magnetic_order": "antiferromagnetic"}, "notes_on_the_results": {"notes": ["The magnetic cell is twice as large as the crystal's primitive cell. That folds the bands, so the next band can be the same one, brought from another wavevector.", "The remaining notes are on the crystal's structure and ground state.", "Another structure of this formula, one from Alexandria in space group R-3, lies 73 meV per atom below the crystal."]}, "run_times": {"this_property": ["r²SCAN+U single point with band energies, 6 runs (20 atoms, 108 k-points, spin-polarised): from 14 s (bands at 28 k-points) to 90 s (bands at 320 k-points) on 16 vCPUs, summing to 5.5 min.", "BoltzTraP2, band interpolation and Boltzmann transport (20 atoms, 8 bands, 491 irreducible k-points): 14 s on 4 vCPUs (AMD EPYC).", "Together these used 89 vCPU-minutes."]}}